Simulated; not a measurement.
{"formula": "C8H16N6O6S2", "space_group": "P-1", "property": "band gap", "method": {"name": "HSE06, without phonons or spin–orbit coupling, but for the values that name the coupling", "program": "dft", "known_error": "In our tests on crystals of molecules or rare-gas atoms, HSE06's gap was 2 to 4.6 eV narrower than our G₀W₀'s and 3.8 narrower than one measured band gap, though 0.3 above one edge of absorption."}, "notes": ["Coordinates of k are in the reciprocal axes of the conventional cell."], "values": {"band_gap_eV": 5.33, "gap_type": "indirect, but nearly direct", "valence_top_at": "zone-boundary point k = (0.5, 0.5, 0)", "conduction_bottom_at": "zone-boundary point k = (0.5, 0, 0)", "least_direct_gap_eV": 5.35, "least_direct_gap_at": "zone-boundary point k = (0.5, 0, 0)", "band_gap_with_spin_orbit_eV": 5.33}, "structure": {"cell": {"a": 6.752, "b": 6.916, "c": 7.837, "alpha": 84.89, "beta": 71.75, "gamma": 85.64}, "sites": [["C", "2i", 0.0655, 0.1056, 0.1111], ["C", "2i", 0.1306, 0.851, 0.9096], ["C", "2i", 0.1969, 0.9573, 0.0216], ["C", "2i", 0.408, 0.3098, 0.6667], ["H", "2i", 0.0999, 0.3909, 0.7817], ["H", "2i", 0.152, 0.2708, 0.5895], ["H", "2i", 0.2313, 0.734, 0.8407], ["H", "2i", 0.3, 0.7676, 0.4975], ["H", "2i", 0.3493, 0.9258, 0.0382], ["H", "2i", 0.3673, 0.4147, 0.9115], ["H", "2i", 0.3752, 0.603, 0.2251], ["H", "2i", 0.4906, 0.2033, 0.4207], ["O", "2i", 0.0052, 0.7475, 0.5784], ["O", "2i", 0.1667, 0.4472, 0.1474], ["O", "2i", 0.3558, 0.1695, 0.2492], ["N", "2i", 0.2046, 0.3114, 0.6883], ["N", "2i", 0.4557, 0.7579, 0.4804], ["N", "2i", 0.473, 0.3734, 0.795], ["S", "2i", 0.1527, 0.2525, 0.2442]], "relaxed_in": "r²SCAN+rVV10", "starting_structure": "a measured one from the Crystallography Open Database"}, "ground_state": {"method": "r²SCAN+rVV10", "program": "dft", "energy_above_hull_meV_per_atom": 109, "band_gap_eV": 4.38, "magnetic_order": "none"}, "notes_on_the_results": {"notes": ["Spin–orbit coupling doesn't change the gap in r²SCAN on this structure, and so is taken not to change HSE06's."]}, "run_times": {"this_property": ["HSE06 single point with band energies (38 atoms, 18 k-points, bands at 7 k-points): 20 s on 16 vCPUs (AMD EPYC).", "r²SCAN single point, 2 runs (38 atoms): 8 s (120 k-points) and 11 s (36 k-points) on 16 vCPUs.", "r²SCAN single point with band energies, 3 runs (38 atoms, 36 k-points): from 5 s (bands at 15 k-points) to 10 s (bands at 44 k-points) on 16 vCPUs, summing to 25 s.", "r²SCAN+SOC single point with band energies (38 atoms, 36 k-points, with a search for the band edges over many further k-points): 24 s on 16 vCPUs (AMD EPYC).", "Together these used 23 vCPU-minutes.", "Of these, the runs added for a study of the band edges with spin–orbit coupling (methods run: r²SCAN, r²SCAN+SOC) used 18 vCPU-minutes.", "A calculation may also rest on runs that weren't added for it."]}}